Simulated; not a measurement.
{"formula": "La7RuPt4", "space_group": "Cm", "property": "relaxed structure and formation energy", "method": {"name": "r²SCAN", "program": "our DFT code", "known_error": "On alloys and other crystals with few anions or none in our tests, it missed measured formation enthalpies by 0.05 eV per atom and volumes by 1.5% on average. Its competing phases and elements may have used any of our builds. Put on one zero, their energies agreed within 0.13 meV per atom in nine of ten, but about one magnetic run in fifty ended in another state."}, "notes": ["A learned potential took the relaxation's first steps, and DFT finished it. No distortion of lower symmetry was looked for, except any that an order of spins or orbitals brings, so the crystal may be unstable against one.", "The values with spin–orbit coupling rest on a further run, with no atom moved. All the others leave it out. In our tests on six compounds, our DFT code and VASP differed by 0.01 eV per atom on average in the coupling's effect on the formation energy.", "The hull is built from a list of measured and predicted phases of these elements, in the same method. Most of those were relaxed by a learned potential and then loosely by DFT, which in a few left the potential's cell as it was.", "In our tests the cohesive energies of 22 transition metals missed by 0.4 eV per atom on average, and a compound carries its elements' errors in proportion.", "The states at the Fermi level are averaged over about 0.1 eV.", "A label such as La1 counts that element's sites, in the structure's order.", "The formation energy is relative to double hcp La, hcp Ru and fcc Pt.", "Our list of phases has no other structure of this formula, so none was compared."], "structure": {"cell": {"a": 13.884, "b": 4.142, "c": 12.629, "beta": 105.9}, "sites": [["La", "2a", 0, 0, 0], ["La", "2a", 0.0692, 0, 0.307], ["La", "2a", 0.2296, 0, 0.8682], ["La", "2a", 0.3803, 0, 0.4098], ["La", "2a", 0.4741, 0, 0.7251], ["La", "2a", 0.686, 0, 0.578], ["La", "2a", 0.7633, 0, 0.1367], ["Ru", "2a", 0.6237, 0, 0.9393], ["Pt", "2a", 0.0306, 0, 0.5416], ["Pt", "2a", 0.4235, 0, 0.1745], ["Pt", "2a", 0.725, 0, 0.3594], ["Pt", "2a", 0.8468, 0, 0.7857]], "relaxed_in": "r²SCAN", "before_relaxation": {"source": "a calculated one from the Alexandria database", "space_group": "Cm", "cell": {"a": 13.897, "b": 4.154, "c": 12.616, "beta": 105.46}, "sites": [["La", "2a", 0, 0, 0], ["La", "2a", 0.0735, 0, 0.3084], ["La", "2a", 0.2294, 0, 0.8654], ["La", "2a", 0.3845, 0, 0.4085], ["La", "2a", 0.4769, 0, 0.724], ["La", "2a", 0.6906, 0, 0.5783], ["La", "2a", 0.7654, 0, 0.1366], ["Ru", "2a", 0.6222, 0, 0.9363], ["Pt", "2a", 0.0337, 0, 0.5419], ["Pt", "2a", 0.4273, 0, 0.175], ["Pt", "2a", 0.7291, 0, 0.3597], ["Pt", "2a", 0.849, 0, 0.7852]]}}, "values": {"formation_energy_eV_per_atom": -0.924, "energy_above_hull_meV_per_atom": 26, "cohesive_energy_eV_per_atom": 5.64, "band_gap_eV": 0.0, "states_at_fermi_level_per_eV_per_atom": 0.69, "unenhanced_sommerfeld_coefficient_mJ_per_K2_per_mol_of_atoms": 1.63, "density_g_per_cm3": 8.81, "volume_Å3_per_atom": 29.1, "magnetic_order": "none", "formation_energy_with_spin_orbit_eV_per_atom": -0.896, "band_gap_with_spin_orbit_eV": 0.0, "states_at_fermi_level_with_spin_orbit_per_eV_per_atom": 0.69, "dimensions_of_bonding": 3, "is_polar": true, "nearest_neighbours_Å": {"La–Ru": 2.71, "La–Pt": 2.93}, "neighbours": {"La1": "2 Ru at 2.92 Å, 3 Pt (1 at 2.95 and 2 at 3.40 Å) and 1 La at 3.73 Å", "La2 and La4": "5 Pt at 2.93 to 3.19 Å and 5 La at 3.73 to 3.97 Å", "La3": "2 Ru at 2.83 Å, 2 Pt at 2.99 Å and 9 La at 3.89 to 4.14 Å [1 more Pt at 4.06 Å]", "La5": "1 Ru at 2.92 Å, 4 Pt (2 at 2.96 and 2 at 3.36 Å) and 8 La at 3.84 to 4.14 Å", "La6": "4 Pt (2 at 2.93, 1 at 2.94 and 1 at 2.96 Å) and 3 La (1 at 3.89 and 2 at 3.95 Å)", "La7": "1 Ru at 2.71 Å, 3 Pt (2 at 2.98 and 1 at 3.00 Å) and 4 La (2 at 3.89 and 2 at 3.97 Å)", "Ru": "6 La (1 at 2.71, 2 at 2.83 and 3 at 2.92 Å) [octahedron, angles 86 to 95°]", "Pt1 and Pt2": "7 La at 2.93 to 3.40 Å", "Pt3 and Pt4": "6 La at 2.93 to 3.00 Å [octahedron, angles 84 to 97°]"}, "lowest_mixture_of_other_formulas": [{"formula": "La5RuPt2", "space_group": "Pnma", "share_of_atoms": 0.667, "formation_energy_eV_per_atom": -0.788, "structure_is_by_analogy": true}, {"formula": "LaPt", "space_group": "Cmcm", "share_of_atoms": 0.333, "formation_energy_eV_per_atom": -1.273, "structure_is_from": "the Materials Project"}], "energy_above_that_mixture_meV_per_atom": 26}, "notes_on_the_results": {"notes": ["No lower state came from starting with parallel or opposed spins."]}, "run_times": {"relaxation_and_ground_state": ["The learned potential PET-MAD, first guess at the structure, which DFT may not use (12 atoms): 11 s on 4 vCPUs (Intel Xeon).", "Our DFT code, r²SCAN single point, 2 runs (12 atoms): 35 s (120 k-points, light settings) and 72 s (36 k-points, spin-polarised) on 4 vCPUs (AMD EPYC).", "Our DFT code, r²SCAN single point, 13 runs (12 atoms): from 17 s to 37 s (both of those: 120 k-points, spin-polarised, light settings) on 16 vCPUs, summing to 5.6 min.", "Our DFT code, r²SCAN relaxation (12 atoms, 120 k-points, 6 steps): 36 s on 16 vCPUs (AMD EPYC).", "Our DFT code, r²SCAN single point with band energies (12 atoms, 120 k-points, bands at 180 k-points): 56 s on 16 vCPUs (AMD EPYC).", "Our DFT code, r²SCAN single point with density of states (12 atoms, 80 k-points, 640-point k-mesh for the density of states): 39 s on 16 vCPUs (AMD EPYC).", "Our DFT code, r²SCAN+SOC single point with density of states (12 atoms, 80 k-points, 640-point k-mesh for the density of states): 3.5 min on 16 vCPUs (AMD EPYC).", "Together these used 3.1 vCPU-hours."]}}